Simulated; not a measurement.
{"formula": "CrRhPt2", "space_group": "P4/mmm", "property": "magnetic ground state among collinear orders", "method": {"name": "r²SCAN", "program": "dft", "known_error": "On metals of V to Ni other than oxides and halides in our tests, it told rightly whether a magnet has a net moment or is an antiferromagnet in 82 of 96, made strong magnets' net moments 14% too large on average, and gave moments to 13 of 22 that have no magnetic order. Its competing phases and elements may have used one too. Put on one zero, their energies agreed within 0.13 meV per atom in nine of ten, but about one magnetic run in fifty ended in another state."}, "notes": ["The moments are spins alone, and a site's is that within a sphere whose radius is about 0.4 of its atom's shortest bond.", "The values with spin–orbit coupling rest on a further run, with no atom moved and the spins started along c. All the others leave it out.", "The polarisation is averaged over about 0.1 eV.", "Moments that are too large can reverse the polarisation's sign, as they do in iron.", "r²SCAN puts the magnetic metals Cr, Fe and Co too low in energy beside many of their compounds, so one that has been made can seem unstable, most of all where that element is among its competing phases.", "In our tests r²SCAN made most magnetic metals' net moments too large, a few by over half. A weak moment can be several times too large, and even a large one may not be real."], "caution": "Some of these results are doubtful; see the notes after them.", "structure": {"cell": {"a": 3.851, "c": 3.866}, "sites": [["Cr", "1a", 0, 0, 0], ["Rh", "1c", 0.5, 0.5, 0], ["Pt", "2e", 0, 0.5, 0.5]], "relaxed_in": "r²SCAN", "starting_structure": "a calculated one from the Open Quantum Materials Database"}, "values": {"magnetic_order": "ferromagnetic", "kind_of_order_is_decided_in_this_method": false, "net_moment_μB_per_formula_unit": 2.38, "magnetisation_T": 0.48, "site_moments_μB": {"Cr": 2.9, "Rh": -0.34, "Pt": -0.13}, "spin_polarisation_at_fermi_level_percent": 39, "with_spin_orbit": {"sizes_of_spin_moments_μB": {"Cr": 2.9, "Rh": 0.33}, "net_spin_moment_μB_per_formula_unit": 2.4}, "without_it_on_the_same_k_points": {"sizes_of_spin_moments_μB": {"Cr": 2.9, "Rh": 0.35}, "net_spin_moment_μB_per_formula_unit": 2.37}, "list_of_orders": [{"order": "spins opposed in all of the Cr–Cr pairs at 3.85 Å and all at 3.87 Å", "energy_meV_per_magnetic_atom": -30}, {"order": "parallel spins", "energy_meV_per_magnetic_atom": 0}, {"order": "spins opposed in none of the Cr–Cr pairs at 3.85 Å and all at 3.87 Å", "energy_meV_per_magnetic_atom": 105}, {"order": "spins opposed in all of the Cr–Cr pairs at 3.85 Å and none at 3.87 Å", "energy_meV_per_magnetic_atom": 120}]}, "ground_state": {"method": "r²SCAN", "program": "dft", "energy_above_hull_meV_per_atom": 22}, "notes_on_the_results": {"notes": ["By their coarse meshes of k-points, the list's energies can be several meV off.", "The magnetic order is undecided, since the states that were compared may fill their orbitals differently. The values are for the one that ends lowest. The opposed moments on Rh are too small to count in the order's name, and over 0.5 μB they would make it ferrimagnetic.", "This is the lowest state found from eight collinear starts. The list's distances and energies, per Cr, are from rougher runs with fewer k-points, on the structure relaxed from parallel spins. With the two compared states relaxed and with the full k-points, the best other state lies 11.7 meV per Cr higher. The list leaves out further states, from +120 up.", "The rougher runs and the final ones disagree by far more than their k-points explain, so they probably reached different fillings of the orbitals. So the differences from parallel spins in the list aren't couplings of the spins, and the order is in doubt."]}}